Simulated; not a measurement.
{"title": "Selective deposition: CoCp₂ [bis(cyclopentadienyl)cobalt] on a layer of the inhibitor aniline on bare Ru(0001)", "layer": {"each_molecule_binds_by": "aniline → C₆H₆N* + ½ H₂", "molecules_in_the_full_cell": 3, "molecules_per_nm2": 1.9, "note": "The layer is taken as given here, whether or not it would form and last at a process's temperature."}, "notation": "A star marks what is bound to the surface, and an inhibitor's group is written as its formula in square brackets.", "series": [{"series": "Selective deposition: CoCp₂ [bis(cyclopentadienyl)cobalt] on a layer of aniline on each surface", "what_changes": "the surface"}, {"series": "Selective deposition: each precursor on a layer of aniline on bare Ru(0001)", "what_changes": "the precursor"}, {"series": "Selective deposition: CoCp₂ [bis(cyclopentadienyl)cobalt] on a layer of each inhibitor on bare Ru(0001)", "what_changes": "the inhibitor"}], "method": {"slab": "The slab was cut from the bulk crystal, with 4 atomic layers. The lowest 2 are held at the bulk's places. Its pattern was then repeated in a wider cell. Learned potentials proposed the layer's packing. For this record DFT relaxed all but the 50 held atoms of the slab's 139 (Ru₁₀₀C₁₈H₁₈N₃), in a periodic cell of 13.49 by 13.49 Å at 120° (1.57 nm²) that is 27.5 Å high. Those atoms and that height are the full layer's.", "dft": "Plane-wave PAW DFT, with a cutoff of 510 eV (around which the plane waves fade out), a 2×2 mesh of k-points shifted from Γ by 0.5 and 0.5 of a step, Gaussian smearing of 0.2 eV and a dipole correction. Each gas is one molecule in a box, at the same cutoff. Structures were converged on r²SCAN+rVV10's own forces, to 0.05 eV/Å, or at worst 0.1, unless a doubt says otherwise, by our optimiser, in which a learned potential only chooses the next point. Each energy is then a single point with a search for lower electronic states, magnetic ones included. The values in optB88-vdW and rev-vdW-DF2 are such single points on r²SCAN+rVV10's structures, and not those methods' own minima or saddles.", "search": "The structures were proposed by the potential PET-MAD (PET-MAD-S 1.6, learned from r²SCAN without spin), with D3(BJ) added. For binding, the whole precursor was dropped on the layer from up to 32 starts, and the lowest were briefly annealed with the layer. A reaction's own start counts as bound too, unless the potential's way in to it has a hump that would hinder it. A lower start behind such a hump is noted, or listed as a reaction if it binds by over 1.8 eV. Each search's energies count from the lowest, in DFT, of a few forms of the layer alone, among them any lower one that it had itself made. These reactions were searched, unless a note says otherwise: the sort that is fastest on the clean face and up to two others, at the roomiest places that the layer leaves, and the likeliest of a few sorts of attack on the inhibitor. For each, the precursor was lowered into the layer from up to 32 starts, held with its bonds half made, and annealed. The lowest structures were climbed to saddles, or scanned along those bonds. Where the top was low, the precursor was also drawn back out by stages, to look for a higher point on its way in. DFT then converged the best path's top and its products, but didn't follow the path between them. A saddle has a negative curvature in DFT along the reacting bonds, and may have soft unstable motions besides. Where none was reached, the top is a structure that springs held, without the springs' energy, which can lie above or below the true saddle. Where the way in has a top too, the values are for the one whose free energy at 500 K is estimated to be higher, and each rate takes whichever is higher by its own method and temperature. A second learned potential also annealed some of the best structures, and its structure is used where DFT found that clearly lower. A lower pose or path, or another reaction altogether, may exist.", "warnings": "The optimiser's points go through the program's interface for dynamics, which can warn of a trajectory's energy whenever the search jumps to an unrelated structure. A real change of electronic state at a given structure shows against its single point, and is then listed as a doubt.", "states": "All of these are r²SCAN+rVV10's, unless a key names another method. An atom's number is its place in the cell, and a bonded neighbour is any atom within about 1.3 times the sum of the covalent radii, which at a saddle can be a mere contact. Energies count from the surface before the step, with any arriving gas far away. Atoms' moments are Hirshfeld's. The dipole is the whole cell's, and is positive where its positive end is on top. The room above a site is the mean distance to the inhibitors' nearest heavy atom from points 1.5, 3 and 4.5 Å above it, each counted up to 6 Å. Positions are those of the precursor and the atoms that hold it, with the vacuum along +z.", "rates": "Rates are by transition-state theory, from each named method's energies on r²SCAN+rVV10's structures, with a value for each temperature. The spread is the range of the methods' logarithms. rev-vdW-DF2 and optB88-vdW are close kin, so their agreement shows little. Gases are ideal, with their translation, rigid rotation, symmetry number and spin. Estimated vibrations come from a rule of ours, which turns a gas's rigid motions into soft vibrations and is fitted to calculated ones, so their prefactors are only typical ones. On 919 calculated states, most of them outside that fit, it misses the free energy's thermal part by 12% on average (about 13-fold in a rate at 280 °C), and by far more with bulky ligands, so it's shifted to match a like calculated state where there is one. For a bulky precursor that is bonded or reacting on an insulator's layer, that shift instead comes from fits of ours to how tightly its structure is held, made on about 4,000 calculated states. With each face left out in turn, they miss those states' thermal part by 5% on average (about threefold in a rate at 250 °C). They're less sure in the most crowded states, and at a top that is no saddle. On a conductor's layer the same fits are used, and are less sure, since they were made on insulators. They're corrected there by half of their mean miss on the clean face, for that precursor or else for others. Every site is taken to cover 0.2 nm², to match the calculated one, to ignore its neighbours and to trap each molecule that strikes it while it's empty. Desorption follows from that by detailed balance. “At once” marks a constant over kT/h, about 10¹³ s⁻¹, where this theory fails and no spread is given. A reaction's rate is how fast an unreacted site is converted for good, if that were its only reaction. A product can fall back until its by-product leaves, or until a further step uses it up, which is assumed to take a second. Only the time that a site spends unreacted is counted, so a rate can exceed that step's. An H atom that splits off an arriving molecule on a metal is assumed not to return. The rate includes the wait for a molecule, so it can't exceed the collisions, and methods that all reach that limit may still differ on the barrier. Tunnelling, other conformers and a weakly bound molecule's free gliding are left out, so the spread isn't the whole error. These are single steps on an ideal face, and not rates of growth."}, "known_errors": ["This method's transition states missed our check against measurements: r²SCAN+rVV10 put 18 of 19, mostly of small molecules on silicon and metals, lower against the gas than experiments do, and was off by 0.38 eV on average (76% of their mean size, or 3.7 decades in a rate at 250 °C), and rev-vdW-DF2 by 0.30 eV (59%). A second check judged r²SCAN+rVV10's mean errors by pass marks that we fixed beforehand. Its measurements are mostly of small molecules, and its desorptions mostly of weakly bound ones, near 200 K. The 55 free-energy barriers to desorption from metals were 22% off, mostly too high, which passes, but is no better than guessing one value for all (rev-vdW-DF2 was 30% off, mostly too low, and misses). Without Au and Ag r²SCAN+rVV10's error is 32%, which would miss. The 31 on bare oxides and graphite were 18% off, which passes (rev-vdW-DF2 was 29% off, and misses). The 20 prefactors of desorption were 1.5 decades off, mostly too high, which only just passes, but is no better than guessing one value for all. The 16 free-energy barriers to a first reaction on metals were 26% off, mostly too low, which misses (rev-vdW-DF2 was 26% off, mostly too low, and misses). The 14 free-energy barriers to a layer's decomposition on metals were 51% off, mostly too high, which misses, and is no better than guessing one value for all (rev-vdW-DF2 was 50% off, and misses). The worst was four times too high, in a perfect layer that left its fragments no free site, and 3 more layers gave no value. The 10 chances that a precursor reacts at a collision were 4.2 decades off, too high in 8, which misses, and is no better than guessing one value for all (rev-vdW-DF2 was 4.0 decades off, too high in 8, and misses). About half of those references are our estimates from the dose that saturates a face, whereas the calculation is for its best site. The 12 chances that H₂ or CH₄ reacts at a collision with a metal were 1.6 decades off, too high in 12, which passes (rev-vdW-DF2 was 1.0 decades off, too high in 10, and passes). The 43 full layers' densities were 27% off, which misses. On metals the outcome was right for 42 of 43 molecules that react on heating, and 18 of 27 that leave whole, which misses. Another 5 of its slowest cases hadn't ended. No rate was checked for a precursor of Mo, Ru or Hf, on a native oxide, or for any precursor on a layer.", "The layer is one packing in a small periodic cell, on an ideal slab, and a missing molecule repeats in every cell. A real layer has a range of gaps, and boundaries and dirt, and can spread aside to make room. A co-reactant can also change it, as by hydrolysing a silane's remaining ligands. So these numbers don't say whether a real film grows. No barrier in a layer has been checked against a measurement.", "Forty cases on layers were searched again, from another seed and with twice the effort. In r²SCAN+rVV10, 76 bound states moved by 0.06 eV on average (5% of the binding), and three were lower by 0.2 to 0.9 eV. 126 reactions' tops moved by 0.15 eV (13% of their mean distance from the gas's level): 12 were lower by 0.2 to 1.3 eV, and 14 higher by 0.2 to 1.0. So the fastest rate at 250 °C moved over a hundredfold on 17 of 75 faces. Both searches share their potentials and their rules for sites, and can miss the same path.", "Outside the rates, energies are electronic ones, extrapolated to no smearing, with no zero-point, thermal or entropy terms and no spin–orbit coupling. They hold for this slab and coverage, and the slab's size wasn't varied for this case.", "These are calculated steps on ideal slabs, and no forecast of whether or where a film grows, even where the methods agree. A rule that we built on such steps called 22 of 50 published cases of selective deposition rightly (44%), where always saying “no selectivity” gets 25."], "on_the_full_layer": {"the_layer_alone": {"room_above_the_roomiest_site_Å": 3.2, "work_function_eV": 3.72, "dipole_e_Å": 1.22}, "binding": {"value": {"quantity": "adsorption energy of the whole precursor, which is negative where it binds", "eV": {"r²SCAN+rVV10": -1.0, "optB88-vdW": -1.13, "rev-vdW-DF2": -0.96}, "agreement": "The slab's 3 methods with dispersion agree on the sign, and span 0.17 eV, or 17% of r²SCAN+rVV10's value."}, "held_by": "no bond or hydrogen bond, going by distances", "shortest_distances_Å": {"its H to the face's Ru": 2.77}, "height_of_its_Co_above_the_undisturbed_layer's_highest_heavy_atom_Å": 2.7, "bader_charge_of_the_bound_molecule_e": 0.24}, "reactions": [{"sort": "scission of one of its C–H bonds", "equation": "CoCp₂ → C₁₀H₉Co* + H*, by C–H scission", "outcome": "DFT converged a saddle, which in the learned potential leads from the whole precursor to the products. On the way in between the inhibitors, the potential found no hump that lay above both its own top of the reaction and a level 1.1 eV under the gas.", "values": [{"quantity": "energy of the saddle, from the layer and the gas apart", "eV": {"r²SCAN+rVV10": -0.78, "optB88-vdW": -0.75, "rev-vdW-DF2": -0.72}, "agreement": "The slab's 3 methods with dispersion agree on the sign, and span 0.06 eV, or 8% of r²SCAN+rVV10's value."}, {"quantity": "barrier, from the bound precursor to the saddle", "eV": {"r²SCAN+rVV10": 0.22, "optB88-vdW": 0.39, "rev-vdW-DF2": 0.24}, "agreement": "The slab's 3 methods with dispersion span 0.17 eV, or 77% of r²SCAN+rVV10's value."}, {"quantity": "that top less the same reaction's on the clean face, each from its own reactants apart, in its own cell and at its own best site, which needn't be the same one", "eV": {"r²SCAN+rVV10": 0.83, "optB88-vdW": 0.54, "rev-vdW-DF2": 0.72}, "agreement": "The slab's 3 methods with dispersion agree on the sign, and span 0.29 eV, or 35% of r²SCAN+rVV10's value."}, {"quantity": "reaction energy with all the products on the surface, from the layer and the gas apart", "eV": {"r²SCAN+rVV10": -1.69, "optB88-vdW": -1.54, "rev-vdW-DF2": -1.53}, "agreement": "The slab's 3 methods with dispersion agree on the sign, and span 0.16 eV, or 9% of r²SCAN+rVV10's value."}], "states": [{"state": "the reaction's top", "energy_eV": -0.78, "lengths_Å": {"C142–H147": 1.41, "H147–Ru97": 1.68, "C142–Ru97": 2.09}, "height_of_its_Co_above_the_undisturbed_layer's_highest_heavy_atom_Å": 2.0, "bonded_neighbours_Å": {"Ru97": "H147 1.68, C142 2.09, 9 Ru at 2.67 to 2.71", "C142": "C143 1.45, C141 1.45, Ru97 2.09, Co140 2.27", "H147": "Ru97 1.68"}, "bader_charges_e": {"Ru97": 0.07, "C142": -0.19, "H147": 0.0}, "moments_muB": {"cell": 0.24, "Ru97": -0.02, "C142": 0.02, "H147": 0.0}, "work_function_eV": 3.02, "dipole_e_Å": 1.82}, {"state": "the products on the surface", "energy_eV": -1.69, "lengths_Å": {"C142–H147": 3.78, "H147–Ru97": 3.26, "C142–Ru97": 2.07}, "height_of_its_Co_above_the_undisturbed_layer's_highest_heavy_atom_Å": 1.8, "bonded_neighbours_Å": {"Ru97": "C142 2.07, 9 Ru at 2.61 to 2.71", "C142": "C141 1.45, C143 1.46, Ru97 2.07, Co140 2.24", "H147": "Ru96 1.88, Ru76 1.88, Ru80 1.93"}, "bader_charges_e": {"Ru97": 0.14, "C142": -0.27, "H147": -0.31}, "moments_muB": {"cell": 0.4, "Ru97": -0.05, "C142": 0.01, "H147": 0.0}, "work_function_eV": 3.09, "dipole_e_Å": 1.76}], "positions_Å": {"the reaction's top": "Ru97 4.04 10.12 12.45; Co140 4.24 10.89 16.46; C141 2.99 9.58 15.48; C142 3.38 10.48 14.41; C143 3.13 11.79 14.98; C144 2.41 11.68 16.21; C145 2.32 10.29 16.52; H146 3.12 8.51 15.46; H147 4.72 10.38 13.97; H148 3.41 12.73 14.51; H149 2.02 12.50 16.80; H150 1.86 9.85 17.39; C151 6.13 10.07 16.75; C152 6.24 11.42 16.34; C153 5.54 12.23 17.29; C154 5.03 11.38 18.31; C155 5.37 10.04 17.96; H156 6.55 9.23 16.23; H157 6.71 11.76 15.43; H158 5.41 13.30 17.23; H159 4.44 11.68 19.16; H160 5.09 9.15 18.51"}}, {"sort": "scission of its Co–C₅H₅ bond", "equation": "CoCp₂ → Co(C₅H₅)* + C₅H₅*", "outcome": "Its products didn't keep their bonds as DFT relaxed them."}, {"sort": "an attack at the N that anchors the inhibitor, with a ligand going to the face's Ru", "equation": "[C₆H₆N]* + CoCp₂ → C₅H₅* + [C₆H₆N]Co(C₅H₅)*", "outcome": "DFT converged a saddle, which in the learned potential leads from the whole precursor to the products. On the way in between the inhibitors, the potential found no hump that lay above both its own top of the reaction and a level 1.1 eV under the gas.", "values": [{"quantity": "energy of the saddle, from the layer and the gas apart", "eV": {"r²SCAN+rVV10": -0.65, "optB88-vdW": -0.35, "rev-vdW-DF2": -0.31}, "agreement": "The slab's 3 methods with dispersion agree on the sign, and span 0.34 eV, or 52% of r²SCAN+rVV10's value."}, {"quantity": "barrier, from the bound precursor to the saddle", "eV": {"r²SCAN+rVV10": 0.35, "optB88-vdW": 0.78, "rev-vdW-DF2": 0.65}, "agreement": "The slab's 3 methods with dispersion span 0.43 eV, or 123% of r²SCAN+rVV10's value."}, {"quantity": "reaction energy with all the products on the surface, from the layer and the gas apart", "eV": {"r²SCAN+rVV10": -1.04, "optB88-vdW": -0.8, "rev-vdW-DF2": -0.83}, "agreement": "The slab's 3 methods with dispersion agree on the sign, and span 0.24 eV, or 23% of r²SCAN+rVV10's value."}], "states": [{"state": "the reaction's top", "energy_eV": -0.65, "lengths_Å": {"Co140–N101": 1.89, "Co140–C141": 3.53, "Co140–C142": 4.64, "Co140–C143": 4.56, "Co140–C144": 3.47, "Co140–C145": 2.59, "C141–Ru77": 2.38}, "height_of_its_Co_above_the_undisturbed_layer's_highest_heavy_atom_Å": 1.2, "bonded_neighbours_Å": {"Ru77": "C145 2.36, C141 2.38, 9 Ru at 2.60 to 2.74", "N101": "H108 1.02, C102 1.39, Co140 1.89, Ru78 2.18", "Co140": "N101 1.89, C153 2.10, C151 2.10, C155 2.10, C154 2.11, C152 2.14", "C141": "H146 1.15, C145 1.46, C142 1.46, Ru98 2.29, Ru77 2.38, Ru97 2.47", "C142": "H147 1.08, C143 1.43, C141 1.46, Ru97 2.26", "C143": "H148 1.08, C144 1.37, C142 1.43", "C144": "H149 1.08, C143 1.37, C145 1.43", "C145": "H150 1.11, C144 1.43, C141 1.46, Ru77 2.36"}, "bader_charges_e": {"Ru77": 0.1, "N101": -1.17, "Co140": 0.77, "C141": -0.24, "C142": -0.13, "C143": -0.05, "C144": -0.03, "C145": -0.19}, "moments_muB": {"cell": 1.09, "Ru77": 0.0, "N101": -0.01, "Co140": 1.24, "C141": 0.0, "C142": 0.0, "C143": -0.01, "C144": 0.01, "C145": 0.0}, "work_function_eV": 3.68, "dipole_e_Å": 1.25}, {"state": "the products on the surface", "energy_eV": -1.04, "lengths_Å": {"Co140–N101": 1.94, "Co140–C141": 4.69, "Co140–C142": 6.09, "Co140–C143": 6.66, "Co140–C144": 5.78, "Co140–C145": 4.46, "C141–Ru77": 2.99}, "height_of_its_Co_above_the_undisturbed_layer's_highest_heavy_atom_Å": 1.5, "bonded_neighbours_Å": {"Ru77": "C145 2.24, C144 2.36, 9 Ru at 2.65 to 2.75", "N101": "H108 1.01, C102 1.40, Co140 1.94, Ru78 2.28", "Co140": "N101 1.94, C151 2.05, C155 2.06, C153 2.06, C103 2.08, C154 2.08, C152 2.09, C102 2.12", "C141": "H146 1.09, C142 1.46, C145 1.48, Ru98 2.16", "C142": "H147 1.08, C143 1.44, C141 1.46, Ru97 2.39", "C143": "H148 1.08, C142 1.44, C144 1.46, Ru97 2.16", "C144": "H149 1.07, C145 1.42, C143 1.46, Ru77 2.36", "C145": "H150 1.08, C144 1.42, C141 1.48, Ru77 2.24"}, "bader_charges_e": {"Ru77": 0.09, "N101": -1.13, "Co140": 0.82, "C141": -0.14, "C142": -0.14, "C143": -0.13, "C144": -0.13, "C145": -0.14}, "moments_muB": {"cell": 0.81, "Ru77": 0.0, "N101": 0.0, "Co140": 0.91, "C141": 0.0, "C142": 0.0, "C143": 0.0, "C144": 0.0, "C145": 0.0}, "work_function_eV": 3.46, "dipole_e_Å": 1.44}]}], "rates": {"celsius": [150, 250, 350], "gas_pressure_Pa": 10, "log10_collisions_with_a_site_per_second": [4.3, 4.2, 4.2], "the_whole_molecule": {"vibrations": "estimated", "entropy_of_adsorption_J_per_mol_K_at_250_C_and_1_bar": -162, "desorption": {"log10_prefactor_per_second_at_250_C": 16.5, "arrhenius_activation_energy_eV_at_250_C": {"r²SCAN+rVV10": 0.89, "rev-vdW-DF2": 0.85, "optB88-vdW": 1.02}, "log10_rate_constant_per_second": {"r²SCAN+rVV10": [5.9, 7.9, 9.3], "rev-vdW-DF2": [6.3, 8.3, 9.6], "optB88-vdW": [4.3, 6.7, 8.2], "spread": [2.0, 1.6, 1.4]}}, "log10_share_of_sites_taken_if_it_did_not_react": {"r²SCAN+rVV10": [-1.6, -3.7, -5.1], "rev-vdW-DF2": [-2.1, -4.1, -5.4], "optB88-vdW": [-0.3, -2.4, -4.0], "spread": [1.8, 1.7, 1.4]}}, "reactions": [{"equation": "CoCp₂ → C₁₀H₉Co* + H*, by C–H scission", "note": "By r²SCAN+rVV10 at 250 °C its H could return within a second, so its rate holds only if that H is carried off.", "vibrations": "estimated", "over_its_transition_state_from_the_bound_molecule": {"log10_prefactor_per_second_at_250_C": 10.7, "arrhenius_activation_energy_eV_at_250_C": {"r²SCAN+rVV10": 0.07, "rev-vdW-DF2": 0.09, "optB88-vdW": 0.23}, "log10_rate_constant_per_second": {"r²SCAN+rVV10": [9.9, 10.0, 10.1], "rev-vdW-DF2": [9.6, 9.8, 9.9], "optB88-vdW": [7.9, 8.4, 8.8], "spread": [2.0, 1.6, 1.3]}}, "log10_reverse_rate_constant_per_second": {"r²SCAN+rVV10": [2.4, 4.4, 5.8], "rev-vdW-DF2": [3.6, 5.4, 6.6], "optB88-vdW": [3.7, 5.5, 6.7], "spread": [1.3, 1.1, 0.9]}, "log10_chance_that_a_colliding_molecule_reacts_before_it_leaves": {"r²SCAN+rVV10": [0.0, 0.0, -0.1], "rev-vdW-DF2": [0.0, 0.0, -0.2], "optB88-vdW": [0.0, 0.0, -0.1], "spread": [0.0, 0.0, 0.1]}, "log10_rate_per_site_per_second_if_it_were_the_only_reaction": {"r²SCAN+rVV10": [4.3, 4.2, 4.1], "rev-vdW-DF2": [4.3, 4.2, 4.0], "optB88-vdW": [4.3, 4.2, 4.1], "spread": [0.0, 0.0, 0.1]}}, {"equation": "[C₆H₆N]* + CoCp₂ → C₅H₅* + [C₆H₆N]Co(C₅H₅)*, where the inhibitor's group is in square brackets", "note": "By r²SCAN+rVV10 at 150 °C its product mostly falls back, so its rate rests on the assumed further step, and would be higher if that is quicker.", "vibrations": "estimated", "over_its_transition_state_from_the_bound_molecule": {"log10_prefactor_per_second_at_250_C": 11.1, "log10_rate_constant_per_second": {"r²SCAN+rVV10": [7.7, 8.3, 8.8], "rev-vdW-DF2": [4.1, 5.4, 6.3], "optB88-vdW": [2.5, 4.1, 5.3], "spread": [5.2, 4.2, 3.5]}}, "log10_rate_per_site_per_second_if_it_were_the_only_reaction": {"r²SCAN+rVV10": [-3.4, -5.7, -7.2], "rev-vdW-DF2": [-5.9, -7.7, -8.9], "optB88-vdW": [-6.6, -8.0, -9.1], "spread": [3.2, 2.3, 1.9]}}]}}, "on_the_layer_with_one_molecule_missing": {"the_layer_alone": {"room_above_the_roomiest_site_Å": 4.9, "work_function_eV": 4.07, "dipole_e_Å": 0.94}, "binding": {"value": {"quantity": "adsorption energy of the whole precursor, which is negative where it binds", "eV": {"r²SCAN+rVV10": -1.57, "optB88-vdW": -1.25, "rev-vdW-DF2": -1.31}, "agreement": "The slab's 3 methods with dispersion agree on the sign, and span 0.32 eV, or 20% of r²SCAN+rVV10's value."}, "held_by": "bonding of its C to the face's Ru", "shortest_distances_Å": {"its C to the face's Ru": 2.26}, "height_of_its_Co_above_the_undisturbed_layer's_highest_heavy_atom_Å": 1.8, "bader_charge_of_the_bound_molecule_e": -0.19}, "reactions": [{"sort": "scission of one of its C–H bonds", "equation": "CoCp₂ → C₁₀H₉Co* + H*, by C–H scission", "outcome": "DFT converged a saddle, which in the learned potential leads from the whole precursor to the products. On the way in between the inhibitors, the potential found no hump that lay above both its own top of the reaction and a level 1.1 eV under the gas.", "values": [{"quantity": "energy of the saddle, from the layer and the gas apart", "eV": {"r²SCAN+rVV10": -1.23, "optB88-vdW": -1.0, "rev-vdW-DF2": -1.07}, "agreement": "The slab's 3 methods with dispersion agree on the sign, and span 0.23 eV, or 19% of r²SCAN+rVV10's value."}, {"quantity": "barrier, from the bound precursor to the saddle", "eV": {"r²SCAN+rVV10": 0.34, "optB88-vdW": 0.25, "rev-vdW-DF2": 0.24}, "agreement": "The slab's 3 methods with dispersion span 0.10 eV, or 29% of r²SCAN+rVV10's value."}, {"quantity": "that top less the same reaction's on the clean face, each from its own reactants apart, in its own cell and at its own best site, which needn't be the same one", "eV": {"r²SCAN+rVV10": 0.38, "optB88-vdW": 0.29, "rev-vdW-DF2": 0.37}, "agreement": "The slab's 3 methods with dispersion agree on the sign, and span 0.09 eV, or 24% of r²SCAN+rVV10's value."}, {"quantity": "reaction energy with all the products on the surface, from the layer and the gas apart", "eV": {"r²SCAN+rVV10": -2.15, "optB88-vdW": -1.92, "rev-vdW-DF2": -1.99}, "agreement": "The slab's 3 methods with dispersion agree on the sign, and span 0.23 eV, or 11% of r²SCAN+rVV10's value."}], "states": [{"state": "the reaction's top", "energy_eV": -1.23, "lengths_Å": {"C128–H133": 1.45, "H133–Ru81": 1.67, "C128–Ru81": 2.07}, "height_of_its_Co_above_the_undisturbed_layer's_highest_heavy_atom_Å": 1.8, "bonded_neighbours_Å": {"Ru81": "H133 1.67, C128 2.07, 9 Ru at 2.66 to 2.75", "C128": "C132 1.47, C129 1.48, Ru81 2.07, Ru85 2.45, Ru76 2.53, Co127 2.20", "H133": "Ru81 1.67"}, "bader_charges_e": {"Ru81": 0.05, "C128": -0.28, "H133": -0.01}, "moments_muB": {"cell": 0.83, "Ru81": -0.01, "C128": 0.01, "H133": 0.0}, "work_function_eV": 3.35, "dipole_e_Å": 1.56}, {"state": "the products on the surface", "energy_eV": -2.15, "lengths_Å": {"C128–H133": 2.93, "H133–Ru81": 1.84, "C128–Ru81": 2.06}, "height_of_its_Co_above_the_undisturbed_layer's_highest_heavy_atom_Å": 1.6, "bonded_neighbours_Å": {"Ru81": "H133 1.84, C128 2.06, 9 Ru at 2.66 to 2.75", "C128": "C132 1.48, C129 1.48, Ru81 2.06, Ru85 2.42, Ru76 2.42, Co127 2.13", "H133": "Ru81 1.84, Ru86 1.90, Ru82 1.90"}, "bader_charges_e": {"Ru81": 0.18, "C128": -0.33, "H133": -0.28}, "moments_muB": {"cell": 0.18, "Ru81": 0.0, "C128": 0.0, "H133": 0.0}, "work_function_eV": 3.1, "dipole_e_Å": 1.78}], "positions_Å": {"the reaction's top": "Ru76 12.15 0.74 12.33; Ru81 10.79 3.11 12.41; Ru85 13.52 3.13 12.36; Co127 11.69 2.63 16.26; C128 11.88 2.55 14.08; C129 11.89 1.24 14.77; C130 12.99 1.19 15.68; C131 13.62 2.47 15.68; C132 13.00 3.30 14.67; H133 10.60 3.23 14.07; H134 11.11 0.49 14.68; H135 13.27 0.34 16.28; H136 14.47 2.75 16.28; H137 13.07 4.38 14.68; C138 9.70 2.90 16.74; C139 10.30 2.05 17.72; C140 11.38 2.77 18.30; C141 11.42 4.07 17.71; C142 10.37 4.16 16.76; H143 8.89 2.62 16.08; H144 10.02 1.03 17.94; H145 12.06 2.39 19.05; H146 12.14 4.85 17.93; H147 10.17 4.99 16.10"}}], "not_searched": ["No further reaction was searched, since in the learned potential the precursor reacts freely with the face itself."], "rates": {"celsius": [150, 250, 350], "gas_pressure_Pa": 10, "log10_collisions_with_a_site_per_second": [4.3, 4.2, 4.2], "the_whole_molecule": {"vibrations": "estimated", "entropy_of_adsorption_J_per_mol_K_at_250_C_and_1_bar": -200, "desorption": {"log10_prefactor_per_second_at_250_C": 18.5, "arrhenius_activation_energy_eV_at_250_C": {"r²SCAN+rVV10": 1.48, "rev-vdW-DF2": 1.22, "optB88-vdW": 1.16}, "log10_rate_constant_per_second": {"r²SCAN+rVV10": [0.8, 4.2, 6.5], "rev-vdW-DF2": [3.9, 6.7, 8.6], "optB88-vdW": [4.6, 7.3, 9.1], "spread": [3.8, 3.1, 2.6]}}, "log10_share_of_sites_taken_if_it_did_not_react": {"r²SCAN+rVV10": [0.0, -0.3, -2.3], "rev-vdW-DF2": [-0.2, -2.5, -4.4], "optB88-vdW": [-0.5, -3.1, -4.9], "spread": [0.5, 2.8, 2.6]}}, "reactions": [{"equation": "CoCp₂ → C₁₀H₉Co* + H*, by C–H scission", "note": "By r²SCAN+rVV10 at 350 °C its H could return within a second, so its rate holds only if that H is carried off.", "vibrations": "estimated", "over_its_transition_state_from_the_bound_molecule": {"log10_prefactor_per_second_at_250_C": 13.2, "arrhenius_activation_energy_eV_at_250_C": {"r²SCAN+rVV10": 0.21, "rev-vdW-DF2": 0.12, "optB88-vdW": 0.12}, "log10_rate_constant_per_second": {"r²SCAN+rVV10": [10.7, 11.1, 11.5], "rev-vdW-DF2": [11.8, 12.1, 12.3], "optB88-vdW": [11.7, 12.0, 12.2], "spread": [1.1, 1.0, 0.8]}}, "log10_reverse_rate_constant_per_second": {"r²SCAN+rVV10": [2.2, 4.3, 5.7], "rev-vdW-DF2": [2.2, 4.3, 5.7], "optB88-vdW": [2.3, 4.3, 5.7], "spread": [0.1, 0.0, 0.0]}, "log10_chance_that_a_colliding_molecule_reacts_before_it_leaves": {"r²SCAN+rVV10": [0.0, 0.0, 0.0], "rev-vdW-DF2": [0.0, 0.0, 0.0], "optB88-vdW": [0.0, 0.0, 0.0], "spread": [0.0, 0.0, 0.0]}, "log10_rate_per_site_per_second": {"r²SCAN+rVV10": [4.3, 4.2, 4.2], "rev-vdW-DF2": [4.3, 4.2, 4.2], "optB88-vdW": [4.3, 4.2, 4.2], "spread": [0.0, 0.0, 0.0]}}]}}, "run_times": ["annealing of the layer with the learned potential PET-MAD and D3(BJ), 2 runs (126 to 139 atoms): 431 to 497 s each on 16 vCPUs (AMD EPYC).", "search for the precursor's poses on the layer with the learned potential PET-MAD and D3(BJ), 2 runs (147 to 160 atoms): 960 to 1,174 s each on 16 vCPUs (AMD EPYC).", "search for the precursor's reaction in the layer with the learned potential PET-MAD and D3(BJ), 4 runs (147 to 160 atoms): 1,737 to 3,813 s each on 16 vCPUs (AMD EPYC, Intel Xeon).", "r²SCAN+rVV10 relaxation of a molecule in the DFT code, with the learned potential PET-MAD choosing the steps (21 atoms): 66 s on 16 vCPUs (AMD EPYC).", "r²SCAN+rVV10 single point of a molecule in the DFT code, with a search for lower electronic states (21 atoms): 39 s on 16 vCPUs (AMD EPYC).", "r²SCAN+rVV10 relaxation, with the learned potential PET-MAD choosing the steps, 10 runs (147 to 160 atoms): 724 to 4,273 s each on 32 vCPUs (AMD EPYC, Intel Xeon).", "anneals by molecular dynamics, and relaxations with a learned potential, and not DFT, 8 runs (147 to 160 atoms): 135 to 187 s each on one shared H100.", "r²SCAN+rVV10 single point, with a search for lower electronic states, 9 runs (147 to 160 atoms): 483 to 2,086 s each on 32 vCPUs (AMD EPYC, Intel Xeon).", "r²SCAN+rVV10 relaxation, with the learned potential PET-MAD choosing the steps, 4 runs (126 to 139 atoms): 83 to 477 s each on 16 vCPUs (AMD EPYC, Intel Xeon).", "r²SCAN+rVV10 single point, with a search for lower electronic states, 2 runs (126 to 139 atoms): 2,013 to 2,257 s each on 16 vCPUs (AMD EPYC).", "r²SCAN+rVV10 search for a saddle in the DFT code, with the learned potential PET-MAD choosing the steps, 7 runs (147 to 160 atoms): 793 to 15,231 s each on 32 vCPUs (AMD EPYC, Intel Xeon).", "rev-vdW-DF2 single point, with a search for lower electronic states, 2 runs (126 to 139 atoms): 751 to 1,037 s each on 16 vCPUs (AMD EPYC).", "optB88-vdW single point, with a search for lower electronic states, 2 runs (126 to 139 atoms): 690 to 859 s each on 16 vCPUs (AMD EPYC, Intel Xeon).", "rev-vdW-DF2 single point of a molecule in the DFT code, with a search for lower electronic states (21 atoms): 42 s on 16 vCPUs (AMD EPYC).", "optB88-vdW single point of a molecule in the DFT code, with a search for lower electronic states (21 atoms): 30 s on 16 vCPUs (AMD EPYC).", "rev-vdW-DF2 single point, with a search for lower electronic states, 8 runs (147 to 160 atoms): 262 to 1,107 s each on 32 vCPUs (AMD EPYC, Intel Xeon).", "optB88-vdW single point, with a search for lower electronic states, 8 runs (147 to 160 atoms): 260 to 697 s each on 32 vCPUs (AMD EPYC, Intel Xeon)."]}